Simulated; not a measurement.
{"material": "amorphous SiO₂/largely crystalline HfO₂ with an oxide layer of 75% V and 25% Ca", "family": "dipole layers between amorphous silica and largely crystalline hafnia", "design": {"dopant": "Ca", "codopant": "V", "share": 75}, "added_cations_1e14_per_cm2": {"Ca": 1.81, "V": 5.44}, "method": "Learned potentials made this structure. NEP89 quenched the two films, and PET-MAD relaxed them, and then, with every mass set to 25 u, melted the middle of the stack at 5000 K, held it at 3200 K for 4.5 ps, cooled it to 1400 K in 9 ps and then to 100 K, and relaxed it. r²SCAN at 500 eV (PAW, Γ point, dipole correction) then relaxed it for up to 12 steps, towards 0.12 eV/Å. Atoms tagged 0 stayed where the potentials put them, and those tagged 2 moved as one body. The undoped stacks' and crystalline oxides' values were calculated beforehand in the DFT code, with the same PAW files. A threshold shift is the vacuum step of a blank, which is the same stack with a layer of HfO₂, less this stack's.", "check_against_measurements": "This method missed its check: for six elements, differences between mean shifts were 0.32 V off, where 0.25 was allowed and predicting no change gives 0.44. That supports a large change's direction, and not its size. The other quantities are unchecked. No measured shift was compared for Ca. No measured shift was compared for V.", "limits": "There is no silicon channel, gate metal or fixed charge, and the layer was put at the interface by hand. The potentials have no explicit long-range electrostatics. PET-MAD's energies favour large dipoles more than r²SCAN's do, so it probably exaggerates differences between layers. The slab's free faces can set its gap. The melt's height is fixed by an assumed volume for each oxide, which the added thickness mostly repeats.", "note": "This is one small glass. Its step scatters from glass to glass by 0.6 to 1.2 V, depending on the layer, so only the mean of many is a prediction. A state's shares are as the DFT code divides it among the atoms, and another division would give other shares.", "zero_of_the_shifts": "The blank only adds HfO₂ to HfO₂, which should shift nothing, yet its vacuum step lies 0.26 ± 0.05 V from that of the stack with no layer, for an unknown cause. So the zero of these shifts is unsure by about that much, and those from the blank were mostly more negative than the measured ones.", "threshold_shift_of_all_cells_V": {"mean": -0.392, "standard_error": 0.072, "cells": 125, "mean_from_the_stack_with_no_layer": -0.116}, "r2SCAN": {"vacuum_step_hafnia_less_silica_eV": -0.645, "slab_gap_eV": 1.041, "highest_filled_state_shares": {"O": 0.93, "Si": 0.0, "Hf": 0.06, "Ca": 0.0, "V": 0.0}, "lowest_empty_state_shares": {"O": 0.26, "Si": 0.01, "Hf": 0.0, "Ca": 0.0, "V": 0.72}, "threshold_shift_V": -1.251, "largest_force_left_eV_per_angstrom": 0.091, "dopants": {"Ca": {"effective_coordination_number": 5.5, "oxygen_bond_angstrom": 2.375, "share_of_its_oxygens_on_Si": 0.18, "share_of_its_oxygens_on_Hf": 0.36}, "V": {"effective_coordination_number": 3.76, "oxygen_bond_angstrom": 1.712, "share_of_its_oxygens_on_Si": 0.29, "share_of_its_oxygens_on_Hf": 0.38}}, "Si_O_Si_bridges": 44, "oxygens_on_one_Si": 8, "O_O_bonds": 0}, "structure_from_the_learned_potentials": {"cell_angstrom": [10.5, 10.5, 30.0], "elements": "O O O O Si Si O Si Si Si Si O O Si O O O O Si O O O Si O O O Si Si O Si Si Si Si O O O O Si O O O Si O Si O O O O Si O O O O O O Si Si O Si O O O O O Si O O O O Si O O Hf O O O O O O O O O O O O O O Hf O Hf O Hf O O Hf O O O O O Hf Hf O Hf O O O O O Hf O Hf Hf Hf O Hf O Hf O Hf O O O O O O Hf Hf Hf O Hf O O O Hf Hf Hf O O O O Hf Hf O O O O Ca O O O V O V O O V V O O Ca O O O O O V O V", "tags": "1110011010111111010010010010010001010111011110111000001101001110101001011121111211222112221122121211212122222221122212121212111222121121211211121111111111111111111111111", "positions_angstrom": [[1.491, 4.023, 11.414], [0.006, 5.187, 13.41], [5.936, 2.392, 15.148], [1.158, 9.436, 7.457], [10.282, 9.322, 8.263], [6.658, 5.447, 12.524], [5.022, 0.687, 13.043], [3.871, 9.848, 6.771], [10.315, 1.789, 12.806], [7.702, 5.45, 6.723], [3.853, 0.185, 9.66], [2.615, 5.848, 13.099], [0.943, 6.28, 11.015], [9.161, 5.449, 14.321], [3.782, 8.153, 13.535], [7.312, 2.98, 17.175], [6.388, 6.367, 6.524], [2.51, 0.146, 10.559], [8.786, 3.986, 9.116], [4.925, 8.612, 6.601], [10.263, 4.491, 9.41], [4.45, 1.598, 9.093], [5.206, 7.167, 7.284], [0.361, 1.267, 11.372], [5.641, 7.363, 8.849], [8.546, 9.056, 5.683], [3.956, 6.784, 12.775], [4.771, 2.083, 7.579], [7.656, 3.997, 5.988], [1.153, 4.937, 10.063], [1.164, 9.407, 5.845], [3.706, 4.853, 8.179], [9.131, 0.048, 6.086], [4.804, 4.965, 9.382], [3.899, 6.18, 7.244], [7.971, 3.445, 10.358], [9.299, 10.493, 7.716], [7.653, 2.784, 11.774], [7.04, 1.294, 11.559], [4.175, 6.896, 11.13], [9.624, 7.906, 7.803], [0.983, 10.319, 10.957], [5.294, 5.91, 13.266], [7.432, 8.977, 13.802], [9.718, 0.467, 13.54], [0.422, 7.996, 5.437], [5.072, 10.147, 10.586], [6.632, 6.031, 11.003], [5.317, 6.351, 10.099], [3.931, 3.467, 7.348], [6.352, 2.299, 7.447], [4.395, 0.877, 6.536], [0.125, 0.099, 5.38], [2.744, 9.601, 5.586], [0.124, 3.803, 16.083], [10.305, 9.466, 13.492], [9.46, 7.758, 6.167], [8.969, 8.57, 13.513], [7.792, 2.586, 6.794], [8.871, 6.288, 5.947], [6.647, 3.806, 12.518], [7.137, 10.371, 14.653], [8.04, 5.967, 13.23], [8.246, 1.367, 5.804], [5.971, 0.094, 11.828], [8.867, 2.793, 8.005], [9.049, 2.762, 12.607], [2.251, 5.004, 8.878], [7.91, 5.144, 8.328], [1.256, 5.366, 12.383], [3.472, 9.816, 8.359], [0.107, 9.58, 9.815], [1.82, 2.552, 19.316], [2.325, 5.807, 16.899], [1.474, 9.493, 24.618], [3.137, 8.14, 18.89], [5.759, 6.115, 20.686], [10.342, 1.121, 16.179], [5.991, 4.11, 19.082], [6.717, 5.995, 24.62], [0.406, 6.044, 20.877], [3.431, 3.909, 18.64], [1.789, 7.743, 22.801], [9.532, 9.498, 24.568], [9.528, 6.002, 24.575], [8.474, 0.818, 18.975], [0.472, 2.562, 20.802], [5.569, 0.746, 24.189], [4.319, 4.253, 22.608], [8.161, 5.999, 23.098], [5.65, 9.326, 20.255], [4.276, 7.606, 20.428], [4.319, 0.746, 22.603], [7.044, 4.248, 22.805], [7.178, 5.814, 19.298], [7.044, 0.747, 22.804], [3.251, 5.911, 20.951], [4.275, 6.005, 24.566], [7.954, 7.694, 19.153], [0.697, 4.169, 18.747], [5.573, 4.247, 24.192], [4.67, 0.694, 20.477], [7.043, 7.747, 22.807], [4.54, 4.291, 20.536], [1.792, 0.746, 22.8], [9.571, 0.747, 22.614], [9.531, 2.497, 24.569], [6.718, 9.497, 24.62], [1.789, 4.249, 22.795], [2.907, 9.495, 23.084], [4.276, 9.498, 24.558], [9.814, 0.734, 20.489], [2.022, 9.691, 19.269], [0.326, 0.745, 24.195], [9.57, 4.249, 22.615], [5.568, 7.746, 24.193], [1.524, 9.464, 17.233], [0.327, 4.246, 24.196], [6.33, 8.642, 17.357], [0.324, 7.744, 24.199], [0.403, 9.316, 20.402], [1.473, 5.992, 24.619], [8.4, 9.594, 20.883], [1.474, 2.499, 24.612], [8.53, 4.275, 19.061], [3.153, 2.626, 20.904], [7.237, 2.509, 19.401], [2.909, 5.997, 23.087], [8.159, 9.497, 23.097], [4.276, 2.498, 24.557], [9.961, 4.369, 20.55], [6.718, 2.497, 24.616], [3.283, 0.882, 18.974], [3.198, 9.584, 20.989], [8.161, 2.497, 23.095], [9.757, 7.578, 20.393], [2.908, 2.498, 23.082], [5.971, 0.916, 18.772], [8.46, 2.442, 20.989], [9.571, 7.744, 22.614], [8.394, 5.925, 20.959], [0.347, 5.606, 17.293], [7.275, 9.618, 19.084], [4.318, 7.745, 22.605], [0.613, 9.159, 14.874], [0.726, 0.892, 18.962], [0.836, 9.332, 12.26], [4.48, 1.967, 17.254], [6.716, 9.254, 12.375], [5.716, 2.418, 20.83], [2.28, 2.314, 16.574], [5.647, 0.802, 14.669], [4.889, 4.293, 16.393], [0.891, 2.426, 15.655], [0.946, 2.347, 13.853], [4.698, 6.251, 18.464], [6.783, 4.024, 16.073], [6.214, 7.338, 16.318], [8.127, 4.244, 14.993], [9.228, 9.33, 17.121], [3.059, 8.645, 15.493], [10.399, 7.007, 18.504], [9.673, 6.197, 15.651], [4.507, 0.173, 15.713], [6.832, 7.824, 14.754], [4.627, 7.045, 16.038], [3.854, 5.213, 17.488], [6.978, 5.759, 16.902], [0.073, 9.899, 16.459]]}, "structure_after_r2SCAN": {"cell_angstrom": [10.5, 10.5, 30.0], "elements": "O O O O Si Si O Si Si Si Si O O Si O O O O Si O O O Si O O O Si Si O Si Si Si Si O O O O Si O O O Si O Si O O O O Si O O O O O O Si Si O Si O O O O O Si O O O O Si O O Hf O O O O O O O O O O O O O O Hf O Hf O Hf O O Hf O O O O O Hf Hf O Hf O O O O O Hf O Hf Hf Hf O Hf O Hf O Hf O O O O O O Hf Hf Hf O Hf O O O Hf Hf Hf O O O O Hf Hf O O O O Ca O O O V O V O O V V O O Ca O O O O O V O V", "tags": "1110011010111111010010010010010001010111011110111000001101001110101001011121111211222112221122121211212122222221122212121212111222121121211211121111111111111111111111111", "positions_angstrom": [[1.531, 4.023, 11.396], [0.063, 5.17, 13.395], [6.032, 2.358, 15.158], [1.158, 9.436, 7.457], [10.282, 9.322, 8.263], [6.705, 5.428, 12.507], [5.101, 0.646, 13.042], [3.871, 9.848, 6.771], [10.358, 1.772, 12.786], [7.702, 5.45, 6.723], [3.887, 0.175, 9.656], [2.665, 5.842, 13.082], [0.965, 6.276, 11.014], [9.22, 5.449, 14.304], [3.85, 8.143, 13.515], [7.418, 2.994, 17.172], [6.388, 6.367, 6.524], [2.554, 0.144, 10.56], [8.786, 3.986, 9.116], [4.925, 8.612, 6.601], [10.265, 4.493, 9.413], [4.45, 1.598, 9.093], [5.206, 7.167, 7.284], [0.402, 1.262, 11.348], [5.641, 7.363, 8.849], [8.546, 9.056, 5.683], [4.012, 6.771, 12.764], [4.771, 2.083, 7.579], [7.656, 3.997, 5.988], [1.158, 4.937, 10.06], [1.164, 9.407, 5.845], [3.706, 4.853, 8.179], [9.131, 0.048, 6.086], [4.82, 4.955, 9.367], [3.899, 6.18, 7.244], [7.988, 3.439, 10.36], [9.299, 10.493, 7.716], [7.687, 2.766, 11.772], [7.086, 1.276, 11.54], [4.21, 6.878, 11.121], [9.624, 7.906, 7.803], [1.027, 10.315, 10.936], [5.346, 5.898, 13.25], [7.524, 8.96, 13.759], [9.778, 0.441, 13.51], [0.422, 7.996, 5.437], [5.123, 10.138, 10.563], [6.662, 6.003, 10.982], [5.343, 6.333, 10.089], [3.931, 3.467, 7.348], [6.352, 2.299, 7.447], [4.395, 0.877, 6.536], [0.125, 0.099, 5.38], [2.744, 9.601, 5.586], [0.186, 3.787, 16.084], [10.385, 9.45, 13.467], [9.46, 7.758, 6.167], [9.059, 8.538, 13.475], [7.792, 2.586, 6.794], [8.871, 6.288, 5.947], [6.685, 3.786, 12.521], [7.235, 10.36, 14.598], [8.098, 5.94, 13.194], [8.246, 1.367, 5.804], [6.031, 0.065, 11.81], [8.867, 2.793, 8.005], [9.086, 2.739, 12.597], [2.251, 5.004, 8.878], [7.91, 5.144, 8.328], [1.306, 5.361, 12.371], [3.472, 9.816, 8.359], [0.13, 9.583, 9.808], [1.902, 2.544, 19.324], [2.399, 5.812, 16.87], [1.573, 9.486, 24.614], [3.21, 8.12, 18.892], [5.849, 6.141, 20.652], [10.438, 1.099, 16.152], [6.085, 4.12, 19.09], [6.816, 5.988, 24.616], [0.501, 6.036, 20.872], [3.526, 3.894, 18.608], [1.888, 7.736, 22.797], [9.631, 9.491, 24.564], [9.627, 5.995, 24.571], [8.559, 0.804, 18.973], [0.576, 2.551, 20.808], [5.668, 0.738, 24.185], [4.418, 4.245, 22.604], [8.26, 5.991, 23.094], [5.726, 9.328, 20.248], [4.358, 7.611, 20.434], [4.418, 0.738, 22.598], [7.144, 4.24, 22.801], [7.287, 5.814, 19.293], [7.143, 0.739, 22.8], [3.349, 5.898, 20.932], [4.374, 5.998, 24.562], [8.045, 7.691, 19.147], [0.804, 4.17, 18.745], [5.672, 4.24, 24.188], [4.744, 0.71, 20.472], [7.142, 7.74, 22.803], [4.633, 4.296, 20.534], [1.891, 0.738, 22.796], [9.67, 0.739, 22.61], [9.63, 2.489, 24.565], [6.817, 9.49, 24.616], [1.888, 4.242, 22.791], [3.006, 9.487, 23.08], [4.375, 9.49, 24.553], [9.901, 0.728, 20.48], [2.114, 9.686, 19.256], [0.425, 0.738, 24.191], [9.669, 4.242, 22.611], [5.668, 7.739, 24.189], [1.641, 9.467, 17.207], [0.426, 4.238, 24.192], [6.435, 8.634, 17.341], [0.423, 7.736, 24.195], [0.486, 9.308, 20.376], [1.572, 5.984, 24.615], [8.487, 9.588, 20.88], [1.573, 2.491, 24.608], [8.631, 4.271, 19.036], [3.265, 2.607, 20.889], [7.324, 2.506, 19.404], [3.008, 5.989, 23.083], [8.258, 9.49, 23.092], [4.375, 2.49, 24.552], [10.056, 4.363, 20.548], [6.817, 2.489, 24.612], [3.368, 0.883, 18.949], [3.276, 9.599, 20.974], [8.26, 2.489, 23.091], [9.856, 7.568, 20.39], [3.007, 2.491, 23.078], [6.05, 0.922, 18.768], [8.564, 2.444, 20.976], [9.67, 7.736, 22.61], [8.493, 5.906, 20.95], [0.425, 5.589, 17.292], [7.355, 9.609, 19.103], [4.417, 7.738, 22.6], [0.712, 9.155, 14.838], [0.812, 0.893, 18.951], [0.906, 9.324, 12.231], [4.564, 1.946, 17.244], [6.803, 9.226, 12.328], [5.821, 2.414, 20.831], [2.389, 2.316, 16.463], [5.738, 0.779, 14.661], [4.998, 4.288, 16.375], [0.959, 2.42, 15.619], [0.989, 2.342, 13.819], [4.761, 6.236, 18.417], [6.863, 4.021, 16.073], [6.323, 7.337, 16.298], [8.207, 4.248, 14.992], [9.358, 9.304, 17.122], [3.149, 8.617, 15.49], [10.49, 6.986, 18.494], [9.751, 6.206, 15.623], [4.62, 0.127, 15.71], [6.931, 7.811, 14.721], [4.738, 7.045, 16.009], [3.924, 5.195, 17.46], [7.066, 5.758, 16.893], [0.185, 9.88, 16.435]]}, "run_times": ["melt and quench of 2 cells with the learned potential PET-MAD, 64 runs (169 atoms): 3,159 to 12,857 s each on 4 vCPUs (AMD EPYC, Intel Xeon).", "r²SCAN relaxation, 128 runs (169 atoms): 112 to 1,063 s each on 16 vCPUs (AMD EPYC, Intel Xeon).", "HSE06 single point, 4 runs (169 atoms): 953 to 1,256 s each on 16 vCPUs (AMD EPYC, Intel Xeon)."]}